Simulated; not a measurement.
{"fragment": "Si3H8", "formula": "Si3H8", "face": "ScSi(010)", "about": "Part of a network of reactions for the thermal atomic layer deposition of ScSi on itself. The slab was cut from the crystal at rev-vdW-DF2's lattice (a = 3.975, b = 9.870, c = 3.658 Å), and is 7.6 Å thick, with its lowest 50% of atoms held and Sc and Si outermost. In rev-vdW-DF2 it had the lowest surface energy of 26 endings of 9 low-index faces that aren't polar, each in its smallest cell, at chemical potentials midway between those of the film's equilibria with its two neighbouring solids. In rev-vdW-DF2's tests of this slab with Cl, CO and an adatom, a finer k-mesh than the energies' moved an energy of adsorption by up to 0.01 eV (0.6%), a wider cell (where the site was the same) by 0.007 eV (0.3%), and more held layers by 0.02 eV (1.1%), where the percentages are of those energies' mean size. Its low work function can bring the program's warning of density in the vacuum, but 7.5 Å more vacuum moved the energies of HN(CH₃)₂, CH₃ and Br by at most 0.001 eV (0.1% of their binding).", "method": "Plane-wave PAW DFT. rev-vdW-DF2 made the structures and vibrations, from starts that learned potentials proposed, and r²SCAN+rVV10, optB88-vdW and RPBE are single points on those structures. optB88-vdW is close kin to rev-vdW-DF2, so their agreement shows little, and RPBE has no dispersion, so it binds large fragments too weakly. A star marks what is adsorbed. Each fragment is alone in its cell on a clean face, where a film that grows is crowded and rough. Energies are electronic, with no zero-point energy unless they say so. The slab is Sc32Si32, with its lowest 32 atoms held, in a cell of 1.16 nm² by 25 Å, with a dipole correction. Its k-mesh is 2×2 shifted for structures and 3×3 for energies, which are extrapolated from a Gaussian smearing of 0.2 eV. Each energy had a search for lower electronic states. rev-vdW-DF2's also tested for a magnet, and the other methods have spin only where it found one. Free molecules and solids were relaxed in rev-vdW-DF2 too, in cells and meshes of their own, and each method has one cutoff for them and the slab. Atoms count as bonded within 1.22 times the sum of their covalent radii plus 0.1 Å, and hollows of different stacking aren't told apart. Wavenumbers are with the slab held still, so by the reduced mass the stretch of a bond to one of its atoms is too low, by up to about half where that atom is much the lighter.", "search": "The learned potential PET-MAD relaxed 112 starts, which were made by bringing the free molecule down onto the face, and as that could put its centre on the slab, 48 more that were docked. It then tried 64 changes to the lowest. Another learned potential relaxed 144 more starts. DFT relaxed 5 of the proposed structures.", "known_errors": ["Against 9 binding energies of H, O and small molecules on Ru, Rh and Ir, derived from measurements, the mean absolute error was 0.33 eV (29% of the mean size) in rev-vdW-DF2, 0.49 (43%) in r²SCAN+rVV10, 0.33 (29%) in optB88-vdW and 0.29 (25%) in RPBE. In rev-vdW-DF2, all of them were too strong. RPBE's error is mostly that of NH₃ and two alkanes, which it binds too weakly or not at all. In rev-vdW-DF2, 7 differences between them of over 0.2 eV (0.61 on average) were 25% off, and 100% had the right sign. So rev-vdW-DF2 missed our pass mark (0.2 eV and 25%, with differences under 50% off and 85% right in sign). Trends between faces are barely tested. No measured case had a halogen, a precursor or a large ligand, or was on Mo or a compound.", "A random 75 early fragments were searched again, about three times as hard and from another seed. In rev-vdW-DF2 that found a state over 0.1 eV lower (3% of a mean formation energy) in 6 of them, by at most 0.8 eV. The larger ones among them had had about 50 to 65 starts on PET-MAD, where later ones have 112."], "first_starts_that_became_something_else_on_PET-MAD": {"SiH3SiH2* + SiH3*": 12, "SiH3SiHSiH3* + H*": 8, "SiH3SiH2SiH2* + H*": 3}, "adsorption_energy_eV": {"reaction": "Si3H8(g) → Si3H8*", "rev-vdW-DF2": -2.28, "r²SCAN+rVV10": -2.36, "optB88-vdW": -2.22, "RPBE": -0.95, "range": "1.41 eV, 72% of their mean size (0.14 eV without RPBE)", "signs": "agree"}, "formation_energy_eV": {"reaction": "3 SiH4(g) → Si3H8* + 2 H2(g)", "rev-vdW-DF2": -2.12, "r²SCAN+rVV10": -2.18, "optB88-vdW": -2.03, "RPBE": -0.75, "range": "1.43 eV, 81% of their mean size (0.15 eV without RPBE)", "signs": "agree"}, "desorption": {"about": "Whole, by detailed balance with an ideal gas, assuming that every collision sticks with no barrier, on 15 sites a nm². It may react sooner. The adsorbate's atoms vibrate harmonically on a rigid slab, with imaginary modes and those under 50 cm⁻¹ raised to that, which understates the entropy of what is loosely bound.", "°C": [200, 300, 400], "rev-vdW-DF2_zero_point_change_on_adsorbing_eV": -0.06, "free_energy_of_adsorption_at_10_Pa_eV": {"rev-vdW-DF2": [-0.83, -0.51, -0.19], "r²SCAN+rVV10": [-0.92, -0.6, -0.28], "optB88-vdW": [-0.77, -0.45, -0.13], "RPBE": [0.5, 0.82, 1.14]}, "log10_rate_constant_per_s": {"rev-vdW-DF2": [-4.9, -0.6, 2.4], "r²SCAN+rVV10": [-5.8, -1.4, 1.8], "optB88-vdW": [-4.3, -0.1, 2.8], "RPBE": [9.2, 11.1, 12.4], "range": [15.0, 12.5, 10.6], "range_without_RPBE": [1.5, 1.3, 1.0]}}, "in_rev-vdW-DF2": {"bonded": "Si to 2 Sc (×3); H to 1 Sc (×4)", "bonds_to_the_slab_Å": {"Si1–Sc(s)": [2.72, 2.81], "H2–Sc(s)": [1.99], "H3–Sc(s)": [1.96], "Si5–Sc(s)": [3.24, 3.24], "Si8–Sc(s)": [2.72, 2.81], "H9–Sc(s)": [1.96], "H10–Sc(s)": [1.99]}, "own_bonds_Å": {"Si1–H2": 1.64, "Si1–H3": 1.73, "Si1–H4": 1.5, "Si1–Si5": 2.37, "Si5–H6": 1.58, "Si5–H7": 1.51, "Si5–Si8": 2.37, "Si8–H9": 1.73, "Si8–H10": 1.64, "Si8–H11": 1.5}, "bader_charge_e": -1.78, "bader_charges_e": {"Si1": 1.27, "Si5": 0.91, "Si8": 1.27}, "work_function_eV": {"clean": 2.93, "with_it": 3.89}, "d_band_centre_of_the_bonded_atoms_when_clean_eV": 1.38, "largest_move_of_a_slab_atom_Å": 0.15, "wavenumbers_cm-1": "63 125 155 175 187 239 250 343 417 422 463 501 524 537 583 598 642 741 764 843 896 1027 1033 1169 1182 1295 1298 1410 1423 1663 2068 2093 2096", "poses_and_their_eV_above_it_on_the_structures_mesh": [["Si to 2 Sc (×3); H to 1 Sc (×4)", 0.0], ["Si to 4 Sc and 1 Si; H to 2 Sc; H to 1 Sc (×4); Si to 2 Sc and 1 Si; Si to 2 Sc", 0.02], ["Si to 2 Sc (×2); H to 1 Sc (×4)", 0.11]], "structure_Å": "Si1 0.00 0.00 2.05; H2 0.82 -1.42 2.01; H3 -0.67 1.57 1.80; H4 0.78 0.57 3.20; Si5 -2.13 -0.83 2.69; H6 -2.97 -0.05 1.60; H7 -2.77 -0.24 3.92; Si8 -2.78 -3.02 2.05; H9 -4.40 -2.48 1.80; H10 -1.29 -3.72 2.01; H11 -3.27 -3.84 3.20; Sc(s) 1.30 -1.50 0.07; Sc(s) -1.59 1.10 0.14; Sc(s) -4.01 -1.52 0.14; Sc(s) -1.17 -4.19 0.07"}, "doubts": ["Some of these results are doubtful; see the notes after them."], "notes_on_the_results": {"doubts": ["In DFT 1 of its 5 starts didn't stay whole, and the lowest of those became SiH3SiH2* + SiH3*, so this minimum may be a high and short-lived one, whose energy is no guide to how strongly the face binds it."]}, "run_times": ["a search for a fragment's poses with the learned potential PET-MAD (75 atoms): 835 s on 16 vCPUs (Intel Xeon).", "relaxations with a learned potential, and not DFT (75 atoms): 18 s on one shared H100.", "rev-vdW-DF2 relaxation of a slab, 6 runs (64 to 75 atoms): 60 to 118 s each on 16 vCPUs (AMD EPYC, Intel Xeon).", "rev-vdW-DF2 single point on a slab, with a search for lower electronic states, 4 runs (64 to 75 atoms): 26 to 630 s each on 16 vCPUs (AMD EPYC, Intel Xeon).", "r²SCAN+rVV10 single point on a slab, with a search for lower electronic states, 2 runs (64 to 75 atoms): 99 to 191 s each on 16 vCPUs (AMD EPYC, Intel Xeon).", "optB88-vdW single point on a slab, with a search for lower electronic states, 2 runs (64 to 75 atoms): 34 to 50 s each on 16 vCPUs (AMD EPYC, Intel Xeon).", "RPBE single point on a slab, with a search for lower electronic states, 2 runs (64 to 75 atoms): 48 to 88 s each on 16 vCPUs (Intel Xeon).", "rev-vdW-DF2 force constants of an adsorbate by finite differences in the DFT code, 2 runs (75 atoms): 303 to 362 s each on 16 vCPUs (AMD EPYC, Intel Xeon)."]}